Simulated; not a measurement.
{"formula": "Na4Rh3VS8", "space_group": "R-3m", "property": "magnetic ground state among collinear orders", "method": {"name": "r²SCAN", "program": "dft", "known_error": "On insulators without a U in our tests, it told rightly whether a magnet has a net moment or is an antiferromagnet in 124 of 135, missed measured ordered moments by 0.4 μB on average, and gave an order to 9 of 22 that really have none. Its competing phases and elements may have used any of our builds. Put on one zero, their energies agreed within 0.13 meV per atom in nine of ten, but about one magnetic run in fifty ended in another state."}, "notes": ["The moments are spins alone, and a site's is that within a sphere whose radius is about 0.4 of its atom's shortest bond."], "caution": "Some of these results are doubtful; see the notes after them.", "structure": {"cell": {"a": 7.204, "c": 18.997}, "sites": [["Na", "3a", 0, 0, 0], ["Na", "9e", 0.5, 0, 0], ["Rh", "9d", 0.5, 0, 0.5], ["V", "3b", 0, 0, 0.5], ["S", "6c", 0, 0, 0.2294], ["S", "18h", 0.1641, 0.8359, 0.1007]], "relaxed_in": "r²SCAN", "starting_structure": "a calculated one from the Alexandria database"}, "values": {"magnetic_order": "antiferromagnetic", "kind_of_order_is_decided_in_this_method": true, "net_moment_μB_per_formula_unit": 0.0, "site_moments_μB": {"V": [1.72, -1.72]}, "list_of_orders": [{"order": "spins opposed in 2/3 of the V–V pairs at 7.20 Å and 2/3 at 7.58 Å", "energy_meV_per_magnetic_atom": -4.5}, {"order": "the ground state's order (spins opposed in 2/3 of the V–V pairs at 7.20 Å and 1/3 at 7.58 Å)", "energy_meV_per_magnetic_atom": -4.5}, {"order": "spins opposed in none of the V–V pairs at 7.20 Å and all at 7.58 Å", "energy_meV_per_magnetic_atom": -0.1}, {"order": "parallel spins", "energy_meV_per_magnetic_atom": 0}]}, "ground_state": {"method": "r²SCAN", "program": "dft", "energy_above_hull_meV_per_atom": 21}, "notes_on_the_results": {"notes": ["By their coarse meshes of k-points, the list's energies can be several meV off.", "Spins are opposed in 2/3 of the V–V pairs at 7.20 Å and in 1/3 at 7.58 Å. The spins form alternating (101) layers, 5.9 Å apart. With its spins parallel, the net moment is 2.00 μB per formula unit, which counts the spin outside the spheres too.", "This is the lowest state found from five collinear starts. The list's distances and energies, per V, are from rougher runs with fewer k-points, on the structure relaxed from parallel spins. With the full k-points, and relaxed only where that promised a gain, this state lies 4.2 meV per V below parallel spins. Relaxing this order promised next to no gain, so its structure is the one to which the parallel start relaxed. The list leaves out the state without moments, which lies at +1096.", "Without a U, the gap in r²SCAN of a compound with moments on an open d shell can be several times too narrow."]}}